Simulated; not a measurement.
{"formula": "RbGeBr3", "space_group": "R3m", "property": "Bader charges", "method": {"name": "r²SCAN+rVV10, with Bader's analysis of the density", "program": "our DFT code", "known_error": "In our tests on over 100 crystals, our DFT code's and VASP's mean charges of an element differed by 0.01 e in the median, and by about 0.3 e at most, in perchlorates, where our DFT code's match a calculation with all the electrons."}, "notes": ["A Bader charge is not an oxidation state: in a salt it's usually smaller, and in an alloy it also counts how the atoms share the space.", "Our own script averages the atoms' charges, and gives any maximum of the density on a bond between two like atoms of a non-metal or metalloid to those atoms."], "caution": "The crystal's structure or ground state is in some doubt; see the notes after the results.", "values": {"mean_charges_e": {"Rb": 0.89, "Ge": 0.98, "Br": -0.62}, "mean_basin_volumes_Å3": {"Rb": 32.4, "Ge": 17.1, "Br": 39.5}}, "structure": {"cell": {"a": 7.724, "c": 9.771}, "sites": [["Rb", "3a", 0, 0, 0], ["Ge", "3a", 0, 0, 0.4864], ["Br", "9b", 0.1628, 0.8372, 0.3494]], "relaxed_in": "r²SCAN+rVV10", "starting_structure": "a calculated one from the Materials Cloud three-dimensional crystals database, as copied in the data set Massive Atomic Diversity"}, "ground_state": {"method": "r²SCAN+rVV10", "program": "our DFT code", "energy_above_hull_meV_per_atom": 20, "magnetic_order": "none"}, "notes_on_the_results": {"notes": ["The remaining notes are on the crystal's structure and ground state.", "The crystal lies 20 meV per atom above another structure of this formula, one built by analogy with a form of RbGeI₃, in space group P2_12_12_1.", "Another structure of this formula, a measured one (COD 1541040) in space group Pna2_1, lies 16 meV per atom below the crystal.", "At its size, the gap in r²SCAN+rVV10 is typically 20 to 40% too narrow, by our tests, and can be under half the real one."]}, "run_times": {"this_property": ["Our DFT code, r²SCAN+rVV10 single point with Bader charges (5 atoms, 256 k-points): 14 s on 4 vCPUs (AMD EPYC)."]}}